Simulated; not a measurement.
{"material": "amorphous Ge₅₀Sb₁₁Se₃₉", "nominal_atomic_percent": {"Ge": 50.0, "Sb": 11.0, "Se": 39.0}, "how_its_cells_were_made": "A learned potential (a NEP) cooled 6 melts of about 100 atoms (starting temperature 1200 K) at 0.7 K/ps, under 0.3 GPa, and another, PET-MAD, annealed them. VASP, in r²SCAN+rVV10 without spin, then relaxed each glass's atoms and volume at 0 K. The melts were cooled under a load, which was chosen to bring six trial glasses near their measured densities. So fast a quench leaves more disorder than a real glass has, and the composition may really crystallise or unmix.", "cell": "Number 4 of 6. One cell's values scatter about the glass's.", "atoms_in_the_cell": {"Ge": 51, "Sb": 12, "Se": 40}, "structure": {"method": "A learned potential's quench, last relaxed in r²SCAN+rVV10 by our DFT code.", "cubic_cell_side_angstrom": 13.989, "positions_angstrom": {"Ge": [[9.62, 0.59, 0.81], [13.77, 11.14, 1.92], [4.46, 3.67, 5.38], [13.49, 1.17, 10.39], [12.25, 2.48, 13.62], [7.65, 7.16, 1.57], [13.15, 0.22, 4.33], [0.29, 5.35, 11.22], [0.37, 4.8, 6.36], [8.6, 3.9, 0.03], [1.54, 3.09, 7.85], [1.49, 7.5, 11.57], [2.91, 6.57, 3.26], [1.82, 1.33, 0.01], [11.34, 13.91, 10.59], [0.44, 8.79, 5.13], [3.2, 9.22, 6.81], [2.99, 13.71, 6.69], [12.64, 13.28, 2.07], [1.82, 0.18, 10.8], [4.63, 6.65, 13.47], [9.75, 10.6, 10.92], [11.46, 8.15, 8.44], [13.69, 6.44, 1.0], [13.92, 11.43, 11.61], [10.46, 5.38, 6.89], [11.23, 6.81, 0.76], [4.71, 9.54, 10.63], [3.27, 2.23, 10.94], [7.15, 6.04, 13.26], [3.68, 2.04, 7.21], [13.38, 10.04, 13.71], [9.09, 12.91, 4.17], [2.88, 12.72, 9.02], [9.6, 0.19, 12.38], [7.26, 2.77, 2.49], [13.19, 6.32, 9.1], [1.21, 12.85, 5.06], [11.88, 10.74, 5.82], [8.56, 4.83, 5.08], [2.12, 4.19, 10.03], [3.9, 7.3, 11.25], [7.08, 1.66, 5.57], [5.1, 12.53, 5.9], [6.18, 7.99, 5.02], [1.01, 8.17, 13.86], [10.39, 8.24, 11.56], [2.84, 10.23, 9.17], [7.0, 8.94, 9.83], [6.9, 10.05, 3.77], [3.24, 4.64, 13.83]], "Sb": [[5.38, 1.91, 9.38], [5.42, 13.05, 9.78], [1.23, 3.31, 3.1], [2.24, 11.75, 2.75], [7.9, 2.21, 11.91], [5.12, 12.96, 12.67], [7.0, 6.65, 8.38], [12.03, 3.35, 11.07], [9.49, 2.86, 9.61], [10.63, 2.88, 1.66], [0.45, 4.05, 0.07], [3.33, 8.32, 1.17]], "Se": [[2.44, 13.04, 12.94], [7.1, 13.65, 6.8], [9.71, 6.32, 9.09], [5.04, 10.42, 12.84], [12.38, 4.22, 7.91], [7.2, 9.53, 1.48], [6.18, 6.29, 3.3], [1.2, 6.71, 7.85], [3.64, 4.38, 2.17], [9.89, 0.45, 8.78], [8.16, 7.63, 6.3], [9.11, 2.23, 4.47], [5.59, 12.05, 3.59], [7.92, 8.37, 12.04], [11.62, 7.34, 6.11], [5.31, 1.7, 3.98], [4.16, 2.43, 13.21], [8.53, 10.5, 8.86], [10.34, 5.5, 12.94], [8.99, 10.53, 4.8], [12.89, 2.51, 4.56], [7.29, 0.61, 1.31], [9.82, 6.73, 2.66], [11.3, 13.17, 5.56], [0.69, 9.43, 10.21], [0.29, 11.15, 6.54], [5.39, 10.48, 7.03], [13.11, 0.17, 13.85], [12.61, 9.74, 3.53], [2.59, 9.57, 4.07], [8.57, 12.03, 12.47], [6.77, 3.8, 6.67], [4.61, 7.1, 6.65], [11.04, 9.15, 13.93], [11.84, 11.61, 10.1], [4.26, 5.39, 9.82], [10.36, 12.51, 1.87], [0.04, 1.14, 8.07], [0.32, 6.35, 3.27], [2.08, 0.91, 2.37]]}}, "density": {"method": "The volume that VASP's r²SCAN+rVV10 gave after the learned potential's quench.", "known_error": "It was about 4% under the measured density in 32 chalcogenide glasses and films.", "g_per_cm3": 5.05}, "thermal_conductivity": {"method": "Calculated by the harmonic theory of Allen and Feldman, in r²SCAN+rVV10 without spin, by our plane-wave PAW DFT code. That relaxed the cell's atoms again at its volume, to 0.003 eV/Å, and found its force constants by perturbation theory, at 300 eV and Γ. They were interpolated to 4×4×4 wavevectors. The long-ranged forces of the Born charges are left out in this cell, where the filled and empty levels at that k-point, which may be a defect's, lie within 0.5 eV, and the levels there are smeared by 0.05 eV. A mode's diffusivity sums its couplings to the others by the heat flux, and we gave that sum's delta function a Gaussian's standard deviation of 0.41 meV, which is four spacings of the lower half of the modes. The modes have Bose–Einstein statistics, and the structure is frozen at every temperature. Anharmonicity, the long free paths of sound waves, any electrons' heat and a film's interfaces are left out.", "known_error": "It usually reads low, and it failed its check on changes. For about 35 chalcogenide glasses and films at room temperature, it gave a median of about 0.75 of the measured value, and 0.6 to 1.15 for eight in ten. Most bulk selenides read about 0.7, as did Ge₂Sb₂Te₅, the best-measured film, while one laboratory's films and two Te-rich glasses mostly read high. It followed the changes among bulk Ge–Ga–Se glasses, but among like tellurides it did worse than assuming none. Other temperatures are unchecked, and many such glasses soften or crystallise below 600 K.", "at_300_k_w_per_m_k": 0.191, "along_x_y_and_z_at_300_k_w_per_m_k": [0.188, 0.218, 0.167], "by_temperature_w_per_m_k": {"100 K": 0.171, "150 K": 0.182, "200 K": 0.187, "250 K": 0.19, "300 K": 0.191, "400 K": 0.193, "500 K": 0.193, "600 K": 0.194}}, "run_times": ["r²SCAN+rVV10 relaxation, perturbation theory and Allen–Feldman sums in our DFT code (103 atoms): 992 s on 16 vCPUs (AMD EPYC)."]}